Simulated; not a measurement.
{"formula": "Mg2Ni3Si", "space_group": "R-3m", "property": "barrier to an atom's migration", "of": {"atom": "Ni", "mechanism": "interstitial", "path": "the easiest"}, "method": {"name": "r²SCAN in a supercell, on paths from nudged elastic bands in the learned potential PET-MAD", "program": "The DFT code, with UPET 0.3.1 and ASE 3.30 for the paths", "known_error": ""}, "notes": ["The barrier is the least energy, above the lowest form of one isolated interstitial, at which the hops that were found join into an endless path. The energy to make the interstitial, its binding to other defects, and zero-point motion are left out.", "The supercell has 48 atoms and repeats every 9.3 Å, with the crystal's lattice held. The interstitial is neutral, since the crystal is a metal.", "The potential's own figures, the hops' lengths, the neighbours at the saddle and the size corrections come from structures that the learned potential PET-MAD relaxed and DFT didn't. The potential was trained on r²SCAN.", "Each energy has its own size correction, for the strain between the defect and its periodic copies, which the potential finds in a cell of 288 atoms.", "The search follows a limited number of forms and hops, and can miss a lower path.", "Fixed settings of the search for hops, unless a run says otherwise: BFGS relaxes the defect's forms to 0.015 eV/Å or for 150 steps, whichever comes first. Each hop is first relaxed halfway along, in up to 5 of the roomiest ways past the atoms in between. Only hops that may bear on a barrier, and a few more, get a band, by one of those ways. Another way gets one only if its middle lies below that band's top, so a lower way can be missed. A band starts with 5 to 9 images between its ends, and has springs of 1 eV/Å² and the improved tangent. FIRE moves it to 0.3 eV/Å or for 25 steps, and then, with its top image climbing and looser limits for the others, to 0.04 eV/Å or for 80 steps. A band that passes a resting place is split there. A top image that hasn't settled is then moved on its own, by BFGS. A hop is given up if its ends relax to other places, if over 0.12 eV/Å is left on its top image, or if an atom jumps over 2.2 Å between images. In a larger cell BFGS relaxes each form and saddle to 0.01 eV/Å or for 110 steps, with a saddle kept from moving along its unstable mode, or along its band if none is found. It counts as lost there if its fastest atom's distance to one of its 4 nearest neighbours changes by over 0.3 Å. Any band still running 120 minutes into the search is stopped, and so is any relaxation at 180 minutes.", "Fixed settings of the denser bands in PET-MAD: up to 12 hops that still have no saddle, and may decide the easiest path or the barrier that was asked for, get such bands from two starts, and keep the lower. Those have 7 to 35 images between their ends, whatever number the run has set, and springs of 5 eV/Å². FIRE moves them whole for up to 250 steps, and only then do their top images climb, by BFGS. They are given up 220 minutes into the search, and in this potential the search's other two limits on time are 180 minutes longer than usual.", "Fixed settings of DFT's correction of a hop: it takes up to 10 quasi-Newton steps, which start from the potential's force constants and move no atom over 0.2 Å. They end once the next is predicted to change the energy by under 0.02 eV, or 0.06 after the last that is allowed, and that change is added. A saddle whose first forces reach 0.15 eV/Å (rms) is also tested by a step off it, if any step is left."], "values": {"barrier_eV": 0.31, "path_crosses_the_crystal": "in the ab plane", "hops_calculated_in_DFT": [{"between": "two like interstitial sites", "length_Å": 2.55, "direction": "in the ab plane", "saddle_above_the_lowest_form_eV": 0.31}], "neighbours_of_the_moving_atom": {"at_the_limiting_saddle": "1 Si at 2.11 Å and 1 Mg at 2.12 Å", "nearest_other_atom_there": "Ni at 2.27 Å", "nearest_Si_there_had_they_not_moved": "1.77 Å"}, "size_correction_in_the_barrier_eV": 0.0, "by_the_learned_potential_alone": {"barrier_eV": 0.32, "energies_along_the_limiting_hop_without_size_correction_eV": [0.0, 0.16, 0.32, 0.22, 0.07, 0.0, 0.01], "limiting_hop_bows_by_Å": 0.6}}, "structure": {"cell": {"a": 4.949, "c": 10.97}, "sites": [["Mg", "6c", 0, 0, 0.3746], ["Ni", "9d", 0.5, 0, 0.5], ["Si", "3a", 0, 0, 0]], "relaxed_in": "r²SCAN", "starting_structure": "a calculated one from the Materials Project"}, "ground_state": {"method": "r²SCAN", "program": "dft", "energy_above_hull_meV_per_atom": 0, "magnetic_order": "none"}, "notes_on_the_results": {"notes": ["As the potential relaxes it, without DFT, the interstitial is at (0.00, 0.43, 0.00), with 2 Mg at 2.16 Å, 1 Si at 2.20 Å and 4 Ni at 2.32 to 2.47 Å.", "For the interstitial and the saddle, DFT's energy is that of a structure which the potential relaxed and DFT didn't, since DFT's forces on it were already small. As the potential relaxes it, the interstitial has equivalent places 0.7 Å apart, which the search counts as one. No saddle was sought for the step between them, so if the path needs that step, the barrier may be higher.", "On the potential's interstitial and saddle, r²SCAN found forces of 0.04 eV/Å (rms), for which the change from relaxing, under 0.02 eV, was only estimated.", "Of 9 candidate hops, the potential has a finished band for 8. The search dropped 1 of the 9 beforehand, for lying over about 5 eV halfway or for sliding to another resting place. With no correction for the cell's size, it has the limiting hop's top at 0.32 eV. The lowest hops that this calculation left to the potential are one in which 2 atoms move together, by 2.52 and 2.16 Å, with its top at 0.67 eV; one in which 2 atoms move together, by 3.15 and 2.15 Å, at 0.92 eV.", "Joining hops into one network in all three directions takes 0.63 eV without a size correction, by a calculation that rests partly on structures which only the potential relaxed.", "In the supercell the potential has 0.32 eV for the saddle that limits its own easiest path, and on the same structures, with no atom moved, a second potential, PET-OMat, has 0.29 eV."]}, "run_times": {"this_property": ["The learned potential PET-MAD, relaxations and nudged elastic bands for an interstitial's hops, then single points of the smaller cell in PET-OMat (49 atoms, at least 8 paths, minima and saddles relaxed again with 289 atoms): 42 min on 16 vCPUs (AMD EPYC).", "The learned potential PET-MAD, finite-difference Hessian to precondition DFT's steps, 2 runs (49 atoms): 34 to 37 s each on 4 vCPUs (AMD EPYC).", "r²SCAN single point, 2 runs (49 atoms, 108 k-points): 1.9 to 3.1 min each on 16 vCPUs (AMD EPYC).", "Together these used 13 vCPU-hours."]}}